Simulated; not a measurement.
{"property": "binding energies and charge levels of a defect pair", "host": "wurtzite GaN", "formula": "GaN", "space_group": "P6_3mc", "defect": "Al on a site of Ga next to Fe on a site of Ga", "symbol": "Al_Ga–Fe_Ga", "method": "The defects' values and the gaps are calculated by DFT, and not measured. The main ones are the hybrid HSE06's, with r²SCAN's beside them where those were obtained. The program is the DFT code, a plane-wave PAW code, at 420 eV, with one mean-value k-point in each supercell. In every functional the cell is held at r²SCAN's lattice, and the host's sites and the distances between them are r²SCAN's. At each charge r²SCAN relaxed many starts in the small cell (sites, bonds made or broken, spins and random moves), and the best of those in the main cell. HSE06 then relaxed the best few at the charges that might be stable, with further starts where a carrier might settle on one atom. Charged cells have Kumagai and Oba's correction (Phys. Rev. B 89, 195205), by our own code, with the static permittivity. Band edges are the perfect crystal's in the same functional, a hybrid's from a coarse mesh plus r²SCAN's change to a fine one, and they aren't shifted to the measured gap. As a check of the size, r²SCAN's lowest structures were relaxed again in the large cell. There is no spin–orbit coupling, dispersion term or vibrational energy. Each run's spin is collinear and fixed. Open shells with no net spin were tried only on dangling bonds in a covalent crystal, or where some moments had turned over by themselves. Holes on separate anions were mostly tried only with parallel spins, so their net spin is undecided.", "known_error": "Against 60 measured levels of pairs, most of them in Si and none a deep one in an oxide, this method's HSE06 missed by 0.09 eV on average and by at most 0.42, so close levels or spins may be in the wrong order, and 14 of the 60 came out metastable or at or beyond a band's edge. Against 18 measured binding energies HSE06 missed by 0.21 eV on average and by at most 0.74, nearly always binding too strongly. Other functionals' values weren't checked against measurements. Levels in wide-gap oxides and nitrides are probably less sure, since they move with the share of exact exchange. The large cell moved about 95% of r²SCAN's levels and bindings by 0.09 eV or less, though it tends to move a layered host's further. Searching 61 defects again, with three times the random moves, found a lower state in HSE06 for 5 of them, by 0.2 to 0.5 eV, and at 7 of 183 stable charges.", "definitions": "The two parts are nearest neighbours of their kinds of site, and an interstitial lies beside its partner or on an atom beside it. A binding energy is the separate parts' energy less the pair's, so it's positive where they attract. At a fixed charge the parts share it in the cheapest way that their counted states allow, which may leave a hole (h⁺) or an electron (e⁻) to the crystal. At a given Fermi level each has its own stable charge, and electrons come and go at that level. A neutral defect is the lowest of its neutral state and its charged ones with their carriers given to the crystal, at the band's edge or self-trapped. Each charge has the lowest sites, shape and spin that were found for it, so a level may join states on unlike sites. Levels are thermodynamic. Stable charges, structures and unlabelled values are HSE06's. A level at or just beyond an edge is of a localised state, and may lie inside the real gap, above all where HSE06's is too narrow. Another functional's values are for the same charges, from its own valence band, and may lie outside its own gap. They're left out where no such state was obtained in it, or its lowest isn't counted. A state isn't counted if a carrier has over 30% of its weight spread on the far half of the atoms, so shallow, hydrogen-like levels are missing, and such a donor or acceptor shows as charged across the gap. Nor is one in which the host breaks down at an extreme charge, by joining its anions with more holes than the parts bring or by further atoms leaving their sites, though most that have a milder charge's shape do count, as do most pairs with v_O at +2. Such states weren't searched in full. A state's energy is its cell's less the perfect cell's, with its electrons exchanged at the valence band's top and no reservoir for its atoms. Its nearest atoms are in Å from its middle. An atom's moment is the spin in its share of the cell, which can be a neighbour's dangling bond's. A small v is a vacancy.", "notes_with_values_in_HSE06_unless_they_name_another_method": [], "band_gap_eV": {"HSE06": 3.2, "r2SCAN": 2.35}, "binding_energies": {"at_fixed_charge": [{"reaction": "Al_Ga(0) + Fe_Ga(0) → Al_Ga–Fe_Ga(0)", "binding_eV": {"HSE06": 0.01, "r2SCAN": 0.01, "r2SCAN_in_the_large_cell": 0.0}}, {"reaction": "Al_Ga(0) + Fe_Ga(-1) → Al_Ga–Fe_Ga(-1)", "binding_eV": {"HSE06": 0.03, "r2SCAN": 0.03, "r2SCAN_in_the_large_cell": 0.03}}], "by_fermi_level_in_HSE06": [{"fermi_level": "the valence band's top", "reaction": "Al_Ga(0) + Fe_Ga(0) → Al_Ga–Fe_Ga(0)", "binding_eV": {"HSE06": 0.01}}, {"fermi_level": "mid-gap", "reaction": "Al_Ga(0) + Fe_Ga(0) → Al_Ga–Fe_Ga(0)", "binding_eV": {"HSE06": 0.01}}, {"fermi_level": "the conduction band's bottom", "reaction": "Al_Ga(0) + Fe_Ga(-1) → Al_Ga–Fe_Ga(-1)", "binding_eV": {"HSE06": 0.03}}], "between_neutral_defects_in_HSE06": {"binding_eV": {"HSE06": 0.01}, "with_their_carriers_in_the_crystal": []}}, "stable_charges_in_HSE06": [0, -1], "charge_transition_levels": [{"transition": "(0/-1)", "above_valence_band_eV": {"HSE06": 2.72, "r2SCAN": 2.48, "r2SCAN_in_the_large_cell": 2.48}, "below_conduction_band_in_HSE06_eV": 0.47}], "parts_alone": {"Al_Ga": {"stable_charges_in_HSE06": [0], "charge_transition_levels": []}, "Fe_Ga": {"stable_charges_in_HSE06": [0, -1], "charge_transition_levels": [{"transition": "(0/-1)", "above_valence_band_eV": {"HSE06": 2.75, "r2SCAN": 2.51, "r2SCAN_in_the_large_cell": 2.51}, "below_conduction_band_in_HSE06_eV": 0.45}]}}, "states": [{"method": "HSE06", "charge": 3, "stable_for_fermi_levels_eV": null, "net_spin_μB": 2, "structure": "One Al lies on a 4-fold site of Ga, with 4 N at 1.87 to 2.03 Å. One Fe lies on a 4-fold site of Ga, with 4 N at 1.76 to 1.79 Å. Those two atoms are 3.21 Å apart. Its largest moments, in μB, are 2.26 on Fe.", "energy_eV": {"HSE06": 2550.531}, "of_which_Kumagai_Oba_correction_eV": 1.325}, {"method": "HSE06", "charge": 2, "stable_for_fermi_levels_eV": null, "net_spin_μB": 3, "structure": "One Al lies on a 4-fold site of Ga, with 4 N at 1.88 to 1.94 Å. One Fe lies on a 4-fold site of Ga, with 4 N at 1.86 to 1.89 Å. Those two atoms are 3.19 Å apart. Its largest moments, in μB, are 3.35 on Fe, -0.12 on N and 0.10 on N.", "energy_eV": {"HSE06": 2549.744}, "of_which_Kumagai_Oba_correction_eV": 0.551}, {"method": "HSE06", "charge": 1, "stable_for_fermi_levels_eV": null, "net_spin_μB": 4, "structure": "One Fe lies on a 4-fold site of Ga, with 4 N at 1.91 to 1.94 Å. One Al lies on a 4-fold site of Ga, with 4 N at 1.89 to 1.91 Å. Those two atoms are 3.20 Å apart. Its largest moments, in μB, are 3.82 on Fe, 0.16 on N and -0.10 on N.", "energy_eV": {"HSE06": 2549.306}, "of_which_Kumagai_Oba_correction_eV": 0.13}, {"method": "HSE06", "charge": 0, "stable_for_fermi_levels_eV": [0.0, 2.72], "net_spin_μB": 5, "structure": "One Al lies on a 4-fold site of Ga, with 4 N at 1.89 to 1.91 Å. One Fe lies on a 4-fold site of Ga, with 4 N at 1.96 to 1.97 Å. Those two atoms are 3.18 Å apart. Its largest moments, in μB, are 4.13 on Fe, 0.17 on N, 0.17 on N, 0.16 on N and 0.16 on N.", "energy_eV": {"HSE06": 2549.269}, "of_which_Kumagai_Oba_correction_eV": 0, "nearest_atoms": ["Al -0.79 -1.38 0.00", "Fe 0.79 1.38 0.00", "N -0.81 0.41 -0.62", "N -2.34 -2.27 -0.62", "N 0.76 -2.27 -0.62", "N -0.79 -1.37 1.91", "N 2.41 0.46 -0.64", "N 0.80 3.24 -0.64", "N 0.80 1.38 1.97"]}, {"method": "HSE06", "charge": -1, "stable_for_fermi_levels_eV": [2.72, 3.2], "net_spin_μB": 4, "structure": "One Al lies on a 4-fold site of Ga, with 4 N at 1.85 to 1.91 Å. One Fe lies on a 4-fold site of Ga, with 4 N at 2.04 to 2.06 Å. Those two atoms are 3.17 Å apart. Its largest moments, in μB, are 3.62 on Fe.", "energy_eV": {"HSE06": 2551.994}, "of_which_Kumagai_Oba_correction_eV": 0.191, "nearest_atoms": ["Al 0.00 -0.92 1.29", "Fe 0.00 0.92 -1.29", "N 0.00 0.86 0.77", "N -1.55 -1.82 0.67", "N 1.56 -1.82 0.67", "N 0.00 -0.94 3.21", "N 0.00 -1.01 -1.96", "N -1.66 1.89 -1.98", "N 1.66 1.89 -1.98"]}], "search": {"charges_tried": [-2, -1, 0, 1, 2, 3, 4], "r2SCAN_relaxations_in_the_small_cell": 354, "r2SCAN_relaxations_in_the_main_cell": 19, "HSE06_relaxations": 8}, "host_crystal": {"lattice": "relaxed in r²SCAN", "primitive_cell_Å": ["3.1830 0.0000 0.0000", "-1.5915 2.7566 0.0000", "0.0000 0.0000 5.1833"], "atoms_Å": ["Ga 0.0000 1.8377 0.0001", "Ga 1.5915 0.9189 2.5917", "N 0.0000 1.8377 1.9530", "N 1.5915 0.9189 4.5447"], "static_permittivity_in_r2SCAN_xx_yy_zz": [9.6, 9.6, 10.6], "supercells": {"small": {"atoms": 72, "nearest_image_Å": 9.9}, "main": {"atoms": 156, "nearest_image_Å": 12.6, "matrix": [[3, -1, 1], [-2, -3, 2], [1, -2, -2]], "k_point": [0.23, 0.27, 0.25]}, "large": {"atoms": 312, "nearest_image_Å": 16.4}}}, "run_times": ["search of many r²SCAN relaxations, four at a time, in the small cell, 9 runs (72 atoms): 739 to 2,894 s each on 16 vCPUs (AMD EPYC).", "r²SCAN relaxation, in the main cell, 24 runs: 49 to 368 s each on 8 vCPUs (AMD EPYC, Intel Xeon).", "HSE06 band edges, in the primitive cell (4 atoms): 11 s on 32 vCPUs (AMD EPYC).", "r²SCAN band edges, in the primitive cell, 2 runs (4 atoms): 6 to 9 s each on 32 vCPUs (AMD EPYC).", "HSE06 relaxation, in the main cell, 9 runs: 6 to 26 s each on one H100.", "r²SCAN relaxation, in the large cell: 58 s on 32 vCPUs (AMD EPYC).", "r²SCAN relaxation, in the large cell, 3 runs: 8 to 10 s each on one H100."]}